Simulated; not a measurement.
{"title": "Surface group's replacement, on hydroxylated monoclinic HfO₂(-111), with 2.3 terminal OH and 2.3 bridging OH per nm²: tBuOH replaces a surface OH with OtBu, releasing H₂O", "sort": "surface group's replacement", "process": "Steps of this sort occur in a surface's treatment before or during atomic layer deposition. These molecules and this surface are one of many combinations that were calculated for comparison, and need not be a working process.", "equation": "OH* + tBuOH → OtBu* + H₂O", "notation": "A star marks what is bound to the surface.", "surface": "hydroxylated monoclinic HfO₂(-111), with 2.3 terminal OH and 2.3 bridging OH per nm²", "molecules": ["tBuOH, tert-butanol", "H₂O, water"], "series": [{"series": "on several surfaces: tBuOH replaces a surface OH with OtBu, releasing H₂O", "what_changes": "the surface", "here": "hydroxylated monoclinic HfO₂(-111), with 2.3 terminal OH and 2.3 bridging OH per nm²"}, {"series": "on hydroxylated monoclinic HfO₂(-111), with 2.3 terminal OH and 2.3 bridging OH per nm²: HY replaces a surface OH with Y, releasing H₂O", "what_changes": "the molecule HY", "here": "tBuOH"}], "method": {"slab": "The slab was cut from the bulk crystal, with 3 trilayers, of which the lowest is held. Water was split on it, at places that were sought with the learned potential PET-MAD and ranked in r²SCAN+rVV10. Its back has the same ending, which is held too. The cell has r²SCAN+rVV10's own lattice constants. A terminal OH can lean over to bridge two Hf at almost no change of energy, so an adsorbate can move it. On the like face of ZrO₂ every OH is bridging. For this record DFT relaxed all but the 45 held atoms of the slab's 126 (Hf₃₆H₁₂O₇₈), in a periodic cell of 11.87 by 12.09 Å at 114° (1.31 nm²) that is 27.5 Å high. Any DFT that went into making the slab beforehand, as for its lattice constants, was done in our DFT code, another plane-wave PAW code.", "dft": "Plane-wave PAW DFT in VASP 6.6.1, with a cutoff of 500 eV, the Γ point alone, Gaussian smearing of 0.01 eV and a dipole correction. Each gas is one molecule in a box, at the same cutoff. The PAW datasets are VASP's C_GW_new, H_GW, Hf_sv_GW and O_GW_new, whose projectors are applied in real space on slabs. Structures were converged on r²SCAN+rVV10's own forces, to 0.03 eV/Å unless a doubt says otherwise, by our optimiser, in which a learned potential only chooses the next point. Each energy is then a single point from a fresh start, with its total moment held at a whole number. Where a closed shell on a slab had orbitals that polarise easily, or a narrow gap, a start with opposed moments was tried too, and a triplet if that won, if the gap was narrow or, in r²SCAN+rVV10, if one atom had filled and empty levels close together. A molecule with a small gap was tried at other total moments. Other methods began from r²SCAN+rVV10's moments, and on a slab kept an open shell's total. The lowest state is given, and that search can miss a lower one. The values in HSE06-D3(BJ), rev-vdW-DF2 and RPBE are such single points on r²SCAN+rVV10's structures, and not those methods' own minima or saddles. RPBE has no dispersion term, so can put a state that dispersion binds, as it does a large adsorbed molecule, far too high. Short launches in RPBE start each run, seed its spins, and print the charges of r²SCAN+rVV10's orbitals, which they then hold still. Their energies and forces, of which VASP can warn, aren't used.", "search": "Paths were searched with the potential PET-MAD (PET-MAD-S 1.6, learned from r²SCAN without spin), with D3(BJ) added. From 3 choices of reacting atoms it relaxed 224 poses with the bonds half made, tried to climb from 32 of them to saddles, and drove the bonds from 20 other starts, and found 34 paths, repeats included. The choices were of these sorts: in place of an OH bonded to one Hf, with the molecule's hydrogen going straight to the OH; in place of an OH bonded to one Hf, with the molecule's proton passed on by an OH bonded to two Hf; at a Hf atom bonded to six O, beside an OH bonded to one Hf, with the molecule's hydrogen going straight to the OH. A second learned potential made 160 further searches for saddles and relaxed 200 poses of the adsorbed gas. 5 of the lowest paths were then tried in DFT. The record gives one that runs downhill from the gas if there is one, and otherwise the lowest, preferring those without side reactions. Each saddle has a negative curvature in DFT, and was followed down on both sides. A lower path, or another reaction altogether, may exist. Any barrier between the gas and the path's start wasn't searched for in DFT.", "zero_point_terms": "They are harmonic, from the vibrations of 14 atoms at and around the reacting bonds, with all the others held. Each is for r²SCAN+rVV10's own states, and needn't suit a method whose value is between others. None is given for a value whose free molecule isn't wholly among those atoms. DFT's are from central differences of 0.03 Å, which soften the turning of an X–H, so that a free H₂'s or HF's reads up to about 200i cm⁻¹. "}, "known_errors": ["This sort of step hasn't been checked against measurements. Where 17 of our saddles' energies from the gas were set against experiments, mostly for small molecules on silicon and metals, r²SCAN+rVV10 was off by 0.38 eV on average (70% of their mean size), and too low in 16. On the same structures the error was 0.30 eV (55%) in rev-vdW-DF2, 0.28 eV (51%) in RPBE. These checks, and any counts of repeated searches, are from calculations in our DFT code, another code. On our DFT code's structures for 81 cases, VASP's barriers and energies differed from that code's by a mean 0.016 eV in r²SCAN+rVV10 (1.4% of their mean size), by 0.009 eV or less in HSE06-D3(BJ) and RPBE (under 1%), and by 0.031 eV in rev-vdW-DF2 (3%). In the 38 quickest of 64 cases that were repeated whole, r²SCAN+rVV10's values differed by a median 0.013 eV (1%). But three of those searches ended with another path or site, and had values up to fourfold, or 1.5 eV, apart.", "In 97 random steps of this kind, searched with one potential, a second search with twice the tries found a path more than 0.1 eV lower, or one with no barrier, in 16, where barriers averaged 0.9 eV. Three slower ones hadn't ended, and neither search can find a mechanism that wasn't among its routes.", "In our DFT code, a finer k-mesh moved barriers and reaction energies by under 0.01 eV on average (under 1%), and by 0.17 eV at most.", "Energies are electronic ones, extrapolated to no smearing, with no zero-point, thermal or entropy terms and no spin–orbit coupling. They hold for this slab and coverage, and the slab's size wasn't varied for this case."], "doubts": ["Some of these results are doubtful; see the notes after them."], "reacting_bonds": {"site_and_mechanism": "at a Hf atom bonded to six O, beside an OH bonded to one Hf, with the molecule's hydrogen going straight to the OH", "bonds_to_form": ["H141–O121", "Hf108–O131"], "bonds_to_break": ["O131–H141"], "bonds_free_to_break_or_stay": ["Hf97–O121"]}, "outcome": "One saddle was found on the path. The path's largest rise is from the adsorbed complex to the products apart.", "values": [{"quantity": "barrier", "definition": "The energy of the saddle less that of the adsorbed complex. The path itself starts 0.23 eV above the latter, and no barrier between those two was calculated.", "eV": {"r²SCAN+rVV10": 0.44, "HSE06-D3(BJ)": 0.46, "rev-vdW-DF2": 0.41, "RPBE": 0.45}, "agreement": "The slab's 3 methods with dispersion span 0.05 eV, or 11% of r²SCAN+rVV10's value.", "zero_point_term_to_add_eV": {"r²SCAN+rVV10": -0.12}}, {"quantity": "saddle's energy from the gas", "definition": "The energy of the saddle less that of the reactants apart. It's negative where the saddle lies below the gas's level.", "eV": {"r²SCAN+rVV10": -1.05, "HSE06-D3(BJ)": -0.99, "rev-vdW-DF2": -0.87, "RPBE": 0.27}, "agreement": "The slab's 3 methods with dispersion agree on the sign, and span 0.18 eV, or 17% of r²SCAN+rVV10's value. RPBE, without dispersion, has the opposite sign to r²SCAN+rVV10."}, {"quantity": "reverse barrier", "definition": "The energy of the saddle less that of the path's end.", "eV": {"r²SCAN+rVV10": 0.02, "HSE06-D3(BJ)": 0.04, "rev-vdW-DF2": 0.01, "RPBE": 0.04}, "agreement": "The slab's 3 methods with dispersion span 0.03 eV.", "zero_point_term_to_add_eV": {"r²SCAN+rVV10": -0.08}}, {"quantity": "largest rise", "definition": "Each method's own largest rise from one state to a later one, between the reactants and the products, among the states that it calculated. In r²SCAN+rVV10 it's from the adsorbed complex to the products apart.", "eV": {"r²SCAN+rVV10": 1.41, "HSE06-D3(BJ)": 1.26, "rev-vdW-DF2": 1.22, "RPBE": 0.5}, "agreement": "The slab's 3 methods with dispersion span 0.19 eV, or 13% of r²SCAN+rVV10's value.", "zero_point_term_to_add_eV": {"r²SCAN+rVV10": -0.14}}, {"quantity": "adsorption energy", "definition": "The energy of the adsorbed complex less that of the reactants apart. It's negative where the gas binds, before it reacts. Only places near the reacting sites were searched.", "eV": {"r²SCAN+rVV10": -1.5, "HSE06-D3(BJ)": -1.45, "rev-vdW-DF2": -1.28, "RPBE": -0.19}, "agreement": "The slab's 3 methods with dispersion agree on the sign, and span 0.22 eV, or 15% of r²SCAN+rVV10's value. RPBE, without dispersion, has the same sign as r²SCAN+rVV10."}, {"quantity": "reaction energy", "definition": "The energy of the products apart less that of the reactants apart. It's negative where the step releases energy. The surface after was relaxed from this path's end, and may not be in its lowest form.", "eV": {"r²SCAN+rVV10": -0.09, "HSE06-D3(BJ)": -0.19, "rev-vdW-DF2": -0.05, "RPBE": 0.31}, "agreement": "The slab's 3 methods with dispersion agree on the sign, and span 0.14 eV. RPBE, without dispersion, has the opposite sign to r²SCAN+rVV10."}, {"quantity": "reaction energy to the lowest product found", "definition": "The same equation's energy, to the lowest product of a separate search over sites and conformers, which a learned potential proposed and DFT relaxed. No path to that product was calculated. This case's series take this value. Its route or site, before it relaxed: in place of an OH bonded to one Hf, with the molecule's proton passed on by an OH bonded to two Hf. In it Hf97 is bonded to O131, O95, O88, O105, O109, O85 and O78; O115 is bonded to H141, Hf108 and Hf92; O131 is bonded to C128 and Hf97; H141 is bonded to O115. It's the lower of the two in r²SCAN+rVV10, but in RPBE the product of the plain reaction energy lies lower.", "eV": {"r²SCAN+rVV10": -0.23, "HSE06-D3(BJ)": -0.33, "rev-vdW-DF2": -0.2, "RPBE": 0.36}, "agreement": "The slab's 3 methods with dispersion agree on the sign, and span 0.13 eV, or 57% of r²SCAN+rVV10's value. RPBE, without dispersion, has the opposite sign to r²SCAN+rVV10."}, {"quantity": "reaction energy before anything leaves", "definition": "The energy of the path's end less that of the reactants apart.", "eV": {"r²SCAN+rVV10": -1.07, "HSE06-D3(BJ)": -1.02, "rev-vdW-DF2": -0.88, "RPBE": 0.22}, "agreement": "The slab's 3 methods with dispersion agree on the sign, and span 0.19 eV, or 18% of r²SCAN+rVV10's value. RPBE, without dispersion, has the opposite sign to r²SCAN+rVV10."}, {"quantity": "desorption energy of what leaves", "definition": "The energy of the products apart less that of the path's end. It includes the surface's relaxation afterwards, and no barrier to it was searched for.", "eV": {"r²SCAN+rVV10": 0.99, "HSE06-D3(BJ)": 0.84, "rev-vdW-DF2": 0.83, "RPBE": 0.09}, "agreement": "The slab's 3 methods with dispersion agree on the sign, and span 0.16 eV, or 16% of r²SCAN+rVV10's value. RPBE, without dispersion, has the same sign as r²SCAN+rVV10.", "zero_point_term_to_add_eV": {"r²SCAN+rVV10": -0.11}}], "rate_constants": {"about": "log₁₀ of rates in s⁻¹ over one saddle at one site, by harmonic transition-state theory. Each takes its method's energies, and r²SCAN+rVV10's quantum vibrations of the atoms that the zero-point terms cover, with those under 50 cm⁻¹ raised to that. The spread is that of the methods with dispersion. It isn't the whole error, since tunnelling, other paths, anharmonic motion and the other atoms' entropy are left out. None is given where a barrier is too low for the theory, or from a molecule that the method binds by under 3kT. They haven't been checked against measurements, and aren't rates of growth or etching.", "tables": [{"of": "From the adsorbed complex over the saddle. The molecule can desorb instead, so this doesn't rank gases by how readily they react. The products lie above this saddle, so the whole step can be far slower.", "rates": [{"celsius": 100, "log10_per_second": {"r²SCAN+rVV10": 8.4, "HSE06-D3(BJ)": 8.1, "rev-vdW-DF2": 8.9, "RPBE": 8.2}, "spread_in_decades": 0.8}, {"celsius": 200, "log10_per_second": {"r²SCAN+rVV10": 9.4, "HSE06-D3(BJ)": 9.2, "rev-vdW-DF2": 9.8, "RPBE": 9.3}, "spread_in_decades": 0.6}, {"celsius": 300, "log10_per_second": {"r²SCAN+rVV10": 10.1, "HSE06-D3(BJ)": 9.9, "rev-vdW-DF2": 10.4, "RPBE": 10.0}, "spread_in_decades": 0.5}, {"celsius": 400, "log10_per_second": {"r²SCAN+rVV10": 10.5, "HSE06-D3(BJ)": 10.4, "rev-vdW-DF2": 10.8, "RPBE": null}, "spread_in_decades": 0.4}]}]}, "notes": ["HSE06-D3(BJ)'s exact exchange is on VASP's coarser grid (PRECFOCK = Fast). "], "states": {"about": "All of these are r²SCAN+rVV10's, unless a key names another method. An atom's number is its place in the cell, and a bonded neighbour is any atom within about 1.3 times the sum of the covalent radii, which at a saddle can be a mere contact. Energies count from the surface before the step, with any arriving gas far away. An imaginary wavenumber is from DFT's curvature along a direction that the optimiser's model gave, so its size is roughly a lower limit. Stiff vibrations are the harmonic ones above 1300 cm⁻¹, of the atoms around the reacting bonds alone. A slab's gap and edges are those of the whole thin slab at its k-points, surface states and underside included, so they aren't the material's own. Where a molecule has no bound empty level, its LUMO is a state of its box. The dipole is the whole cell's, and is positive where its positive end is on top. Bader's charges are from VASP's smooth valence density, in basins that critic2 found, and in tests lay up to 0.23 e from those of our DFT code (about 6% of Si's, and 10% of H's). ", "in_order": [{"state": "the surface before the step", "is": "a minimum", "lengths_Å": {"Hf97–O121": 2.04}, "stiff_vibrations_per_cm": [3113, 3812], "bonded_neighbours_Å": {"Hf97": "O121 2.04, O95 2.07, O88 2.12, O105 2.15, O109 2.19, O85 2.19, O78 2.32", "Hf108": "O82 1.99, O95 2.05, O115 2.12, O87 2.13, O110 2.16, O113 2.23", "O121": "H124 0.96, Hf97 2.04"}, "bader_charges_e": {"Hf97": 2.65, "Hf108": 2.65, "O121": -1.29}, "gap_eV": {"r²SCAN+rVV10": 4.84, "HSE06-D3(BJ)": 5.93}, "band_edges_from_the_vacuum_eV": {"r²SCAN+rVV10": {"highest_filled": -7.02, "lowest_empty": -2.18}, "HSE06-D3(BJ)": {"highest_filled": -7.75, "lowest_empty": -1.82}}, "dipole_e_Å": 0.01}, {"state": "the arriving gas", "is": "a molecule of C₄H₁₀O", "lengths_Å": {"O131–H141": 0.96}, "stiff_vibrations_per_cm": [1325, 3769], "bonded_neighbours_Å": {"O131": "H141 0.96, C128 1.44", "H141": "O131 0.96"}, "bader_charges_e": {"O131": -1.18, "H141": 0.61}, "homo_lumo_gap_eV": {"r²SCAN+rVV10": 6.19, "HSE06-D3(BJ)": 6.8}}, {"state": "the adsorbed complex", "is": "a minimum off the path, the lowest that was found with the gas whole, which may lie at another site", "energy_eV": -1.5, "lengths_Å": {"O131–H141": 1.01, "O131–Hf101": 2.31, "H141–O121": 1.62}, "stiff_vibrations_per_cm": [1550, 2963, 3448, 3793], "bonded_neighbours_Å": {"Hf101": "O80 2.07, O105 2.12, O113 2.13, O95 2.15, O111 2.17, O89 2.26, O131 2.31", "O121": "H124 0.96, Hf97 2.09", "O131": "H141 1.01, C128 1.46, Hf101 2.31", "H141": "O131 1.01"}, "bader_charges_e": {"Hf101": 2.68, "O121": -1.32, "O131": -1.25, "H141": 0.68, "sum over the atoms from the gas": 0.03}, "gap_eV": {"r²SCAN+rVV10": 4.81, "HSE06-D3(BJ)": 5.9}, "dipole_e_Å": 0.4, "other_bonds_since_the_reactants": "Hf101–O131 formed"}, {"state": "the path's start", "is": "a minimum", "energy_eV": -1.26, "lengths_Å": {"H141–O121": 1.79, "Hf108–O131": 2.34, "O131–H141": 0.99, "Hf97–O121": 2.09}}, {"state": "the saddle", "is": "a saddle", "energy_eV": -1.05, "lengths_Å": {"H141–O121": 1.13, "Hf108–O131": 2.2, "O131–H141": 1.35, "Hf97–O121": 2.18}, "angles_deg": {"O131–H141–O121": 174, "Hf97–O121–H141": 120, "H141–O131–Hf108": 102}, "imaginary_wavenumber_per_cm": 238, "stiff_vibrations_per_cm": [1358, 1621, 3810, 3844], "bonded_neighbours_Å": {"Hf97": "O95 2.05, O88 2.12, O105 2.14, O109 2.16, O85 2.17, O121 2.18, O78 2.23", "Hf108": "O95 2.05, O82 2.11, O115 2.16, O131 2.20, O87 2.20, O110 2.21, O113 2.22", "O121": "H124 0.96, H141 1.13, Hf97 2.18", "O131": "C128 1.43, Hf108 2.20", "H141": "O121 1.13"}, "bader_charges_e": {"Hf97": 2.67, "Hf108": 2.69, "O121": -1.32, "O131": -1.23, "H141": 0.66}, "gap_eV": {"r²SCAN+rVV10": 4.53, "HSE06-D3(BJ)": 5.66}, "dipole_e_Å": 0.41}, {"state": "the path's end", "is": "a minimum", "energy_eV": -1.07, "lengths_Å": {"H141–O121": 1.02, "Hf108–O131": 2.1, "O131–H141": 1.72, "Hf97–O121": 2.24}, "stiff_vibrations_per_cm": [1617, 2797, 3799, 3830], "bonded_neighbours_Å": {"Hf97": "O95 2.05, O88 2.11, O105 2.13, O109 2.15, O85 2.16, O78 2.20, O121 2.24", "Hf108": "O95 2.07, O131 2.10, O82 2.15, O115 2.18, O87 2.21, O110 2.21, O113 2.22", "O121": "H124 0.96, H141 1.02, Hf97 2.24", "O131": "C128 1.42, Hf108 2.10", "H141": "O121 1.02"}, "bader_charges_e": {"Hf97": 2.66, "Hf108": 2.69, "O121": -1.35, "O131": -1.24, "H141": 0.69}, "gap_eV": {"r²SCAN+rVV10": 4.3, "HSE06-D3(BJ)": 5.42}, "dipole_e_Å": 0.33}, {"state": "the surface after the step", "is": "a minimum", "lengths_Å": {"Hf108–O131": 1.97}, "stiff_vibrations_per_cm": [3820], "bonded_neighbours_Å": {"Hf97": "O95 2.03, O78 2.09, O109 2.09, O88 2.11, O105 2.13, O85 2.15", "Hf108": "O131 1.97, O95 2.14, O82 2.19, O115 2.20, O87 2.20, O110 2.21, O113 2.23", "O131": "C128 1.42, Hf108 1.97"}, "bader_charges_e": {"Hf97": 2.62, "Hf108": 2.68, "O131": -1.22}, "gap_eV": {"r²SCAN+rVV10": 4.09, "HSE06-D3(BJ)": 5.19}, "band_edges_from_the_vacuum_eV": {"r²SCAN+rVV10": {"highest_filled": -6.12, "lowest_empty": -2.03}, "HSE06-D3(BJ)": {"highest_filled": -6.86, "lowest_empty": -1.68}}, "dipole_e_Å": 0.11}, {"state": "the leaving gas", "is": "a molecule of H₂O", "lengths_Å": {"H141–O121": 0.96}, "stiff_vibrations_per_cm": [1635, 3783, 3886], "bonded_neighbours_Å": {"O121": "H124 0.96, H141 0.96", "H141": "O121 0.96"}, "bader_charges_e": {"O121": -1.24, "H141": 0.62}, "homo_lumo_gap_eV": {"r²SCAN+rVV10": 7.19, "HSE06-D3(BJ)": 7.96}}]}, "structures": {"about": "Positions in Å of the reacting groups and the atoms that hold them, with the vacuum along +z. The slab is periodic in its plane, so two bonded atoms may be printed a cell apart. The minima and saddles are r²SCAN+rVV10's.", "the path's start": "O78 -3.98 9.31 12.52; O82 -5.89 6.22 13.61; O85 -2.42 10.87 13.92; O87 -8.65 7.20 13.95; O88 -3.17 7.34 14.08; O95 -5.62 8.75 14.76; Hf97 -3.63 9.28 14.79; O105 -4.70 11.12 15.01; Hf108 -6.86 7.16 15.18; O109 -1.59 8.92 15.44; O110 -7.81 5.23 15.44; O113 -7.98 9.07 15.50; O115 -5.07 6.28 16.04; O121 -3.97 8.72 16.78; H124 -3.17 8.71 17.32; C127 -8.60 7.80 18.53; C128 -7.22 8.42 18.53; C129 -6.43 8.01 19.77; C130 -7.27 9.94 18.41; O131 -6.51 7.85 17.39; H132 -9.17 8.15 19.39; H133 -8.54 6.71 18.58; H134 -9.16 8.09 17.63; H135 -6.35 6.92 19.82; H136 -5.42 8.43 19.74; H137 -6.93 8.37 20.68; H138 -6.27 10.34 18.22; H139 -7.94 10.23 17.60; H140 -7.64 10.38 19.34; H141 -5.60 8.24 17.36", "the saddle": "O78 -3.97 9.31 12.52; O82 -5.87 6.22 13.63; O85 -2.42 10.87 13.91; O87 -8.66 7.20 13.97; O88 -3.17 7.33 14.07; O95 -5.63 8.75 14.70; Hf97 -3.65 9.29 14.73; O105 -4.71 11.12 14.99; Hf108 -6.85 7.19 15.23; O109 -1.65 8.92 15.47; O110 -7.83 5.22 15.43; O113 -7.99 9.09 15.50; O115 -5.09 6.21 16.00; O121 -4.13 8.88 16.82; H124 -3.43 8.63 17.43; C127 -8.41 7.70 18.47; C128 -7.02 8.33 18.42; C129 -6.21 7.89 19.64; C130 -7.12 9.86 18.38; O131 -6.33 7.84 17.26; H132 -8.95 8.02 19.36; H133 -8.33 6.61 18.49; H134 -9.01 8.00 17.60; H135 -6.11 6.80 19.65; H136 -5.21 8.33 19.61; H137 -6.70 8.21 20.57; H138 -6.13 10.30 18.19; H139 -7.81 10.17 17.60; H140 -7.48 10.25 19.34; H141 -5.13 8.41 17.09", "the path's end": "O78 -3.97 9.31 12.53; O82 -5.86 6.23 13.63; O85 -2.42 10.88 13.90; O87 -8.67 7.21 13.98; O88 -3.17 7.33 14.07; O95 -5.62 8.76 14.75; Hf97 -3.64 9.29 14.70; O105 -4.70 11.12 15.01; Hf108 -6.87 7.20 15.26; O109 -1.67 8.93 15.48; O110 -7.83 5.21 15.42; O113 -7.99 9.10 15.50; O115 -5.06 6.25 16.01; O121 -4.09 8.86 16.86; H124 -3.38 8.47 17.38; C127 -8.61 7.74 18.48; C128 -7.17 8.24 18.41; C129 -6.40 7.76 19.64; C130 -7.15 9.77 18.36; O131 -6.52 7.68 17.27; H132 -9.12 8.13 19.36; H133 -8.62 6.65 18.53; H134 -9.18 8.05 17.60; H135 -6.37 6.67 19.66; H136 -5.37 8.13 19.61; H137 -6.86 8.12 20.56; H138 -6.13 10.14 18.17; H139 -7.82 10.14 17.59; H140 -7.47 10.19 19.32; H141 -4.97 8.39 17.06"}, "notes_on_the_results": {"doubts": ["Another proposed path, which might be lower, came to nothing in DFT. The path has a hump, at which no saddle was found.", "In the adsorbed complex, from which the barrier counts, the gas is bonded to Hf101 and not to the reacting site. It binds there by 1.50 eV in r²SCAN+rVV10, so much of that value may be its release, and not the reaction's own barrier."]}, "run_times": ["search for the step's paths with the learned potential PET-MAD and D3(BJ) (141 atoms): 6,662 s on 16 vCPUs (AMD EPYC).", "first guesses at the step's saddles with the learned potential PET-MAD and D3(BJ) (141 atoms): 572 s on 16 vCPUs (AMD EPYC).", "searches for saddles and their ends with a learned potential, and not DFT, 3 runs (141 atoms): 27 to 377 s each on one shared H100.", "turning groups about their bonds, with no energies: 4 s on 4 vCPUs (AMD EPYC).", "relaxations with a learned potential, and not DFT, 2 runs (138 to 141 atoms): 26 to 53 s each on one shared H100.", "checks of the proposed structures with the learned potential PET-MAD and D3(BJ), 2 runs (141 atoms): 42 to 381 s each on 8 vCPUs (AMD EPYC).", "r²SCAN+rVV10 relaxation in VASP, with the learned potential PET-MAD choosing the steps (126 atoms): 1,140 s on 16 vCPUs (Intel Xeon).", "r²SCAN+rVV10 single point in VASP, after a rough start in RPBE, 13 runs (126 to 141 atoms): 391 to 709 s each on 32 vCPUs (AMD EPYC, Intel Xeon).", "r²SCAN+rVV10 relaxation of a molecule in VASP, with the learned potential PET-MAD choosing the steps, 2 runs (3 to 15 atoms): 82 to 208 s each on 8 vCPUs (AMD EPYC, Intel Xeon).", "r²SCAN+rVV10 single point of a molecule in VASP, after a rough start in RPBE, 2 runs (3 to 15 atoms): 80 to 137 s each on 8 vCPUs (Intel Xeon).", "r²SCAN+rVV10 search for saddles and their ends in VASP, with the learned potential PET-MAD choosing the steps (141 atoms): 59,124 s on 32 vCPUs (AMD EPYC).", "r²SCAN+rVV10 relaxation in VASP, with the learned potential PET-MAD choosing the steps, 9 runs (138 to 141 atoms): 707 to 1,640 s each on 32 vCPUs (AMD EPYC, Intel Xeon).", "search for the lowest product with the learned potential PET-MAD and D3(BJ) (141 atoms): 463 s on 16 vCPUs (AMD EPYC).", "rev-vdW-DF2 single point in VASP, after a rough start in RPBE, 6 runs (126 to 141 atoms): 311 to 922 s each on 16 vCPUs (AMD EPYC, Intel Xeon).", "RPBE single point in VASP, after a rough start in RPBE, 6 runs (126 to 141 atoms): 346 to 786 s each on 16 vCPUs (AMD EPYC, Intel Xeon).", "HSE06-D3(BJ) single point in VASP, after a rough start in RPBE, 6 runs (126 to 141 atoms): 1,277 to 2,398 s each on 32 vCPUs (AMD EPYC, Intel Xeon).", "rev-vdW-DF2 single point of a molecule in VASP, after a rough start in RPBE, 2 runs (3 to 15 atoms): 31 to 58 s each on 8 vCPUs (AMD EPYC, Intel Xeon).", "RPBE single point of a molecule in VASP, after a rough start in RPBE, 2 runs (3 to 15 atoms): 13 to 70 s each on 8 vCPUs (Intel Xeon).", "HSE06-D3(BJ) single point of a molecule in VASP, after a rough start in RPBE, 2 runs (3 to 15 atoms): 22 to 51 s each on 8 vCPUs (AMD EPYC, Intel Xeon).", "r²SCAN+rVV10 force constants by finite differences in VASP, 5 runs (126 to 141 atoms): 7,769 to 11,616 s each on 32 vCPUs (AMD EPYC, Intel Xeon).", "r²SCAN+rVV10 force constants by finite differences in VASP, 2 runs (3 to 15 atoms): 385 to 1,155 s each on 8 vCPUs (AMD EPYC, Intel Xeon)."]}